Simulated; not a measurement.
{"formula": "Sr3MgI6Br2", "space_group": "C2/m", "property": "Bader charges", "method": {"name": "r²SCAN+rVV10, with Bader's analysis of the density", "program": "our DFT code", "known_error": "In our tests on over 100 crystals, our DFT code's and VASP's mean charges of an element differed by 0.01 e in the median, and by about 0.3 e at most, in perchlorates, where our DFT code's match a calculation with all the electrons."}, "notes": ["A Bader charge is not an oxidation state: in a salt it's usually smaller, and in an alloy it also counts how the atoms share the space.", "Our own script averages the atoms' charges, and gives any maximum of the density on a bond between two like atoms of a non-metal or metalloid to those atoms.", "The values leave out spin–orbit coupling.", "The remaining notes are on the crystal's structure and ground state.", "The gap of a halide in r²SCAN+rVV10 is typically 25 to 35% too narrow, by our tests.", "With spin–orbit coupling a gap in r²SCAN+rVV10 is usually too narrow, so it needn't be nearer the real one than the gap without."], "structure": {"cell": {"a": 15.583, "b": 9.036, "c": 6.979, "beta": 94.51}, "sites": [["Sr", "2a", 0, 0, 0], ["Sr", "4f", 0.25, 0.25, 0.5], ["Mg", "2d", 0, 0.5, 0.5], ["I", "4i", 0.3572, 0, 0.749], ["I", "8j", 0.0827, 0.2654, 0.7486], ["Br", "4i", 0.1693, 0, 0.2522]], "relaxed_in": "r²SCAN+rVV10", "starting_structure": "a calculated one from the Alexandria database"}, "values": {"mean_charges_e": {"Sr": 1.57, "Mg": 1.68, "I": -0.79, "Br": -0.81}, "mean_basin_volumes_Å3": {"Sr": 20.3, "Mg": 6.7, "I": 54.0, "Br": 45.8}}, "ground_state": {"method": "r²SCAN+rVV10", "program": "our DFT code", "energy_above_hull_meV_per_atom": 69, "magnetic_order": "none"}, "run_times": {"this_property": ["Our DFT code, r²SCAN+rVV10 single point with Bader charges (12 atoms, 80 k-points): 19 s on 16 vCPUs (Intel Xeon)."]}}